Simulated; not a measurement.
{"formula": "BaV6O11", "space_group": "P6_3/mmc", "property": "relaxed structure and ground state", "method": {"name": "RPBE", "program": "dft", "in_general": "The crystal is relaxed with density functional theory in a plane-wave PAW code, using RPBE, a GGA functional, with spin. DFT starts from a learned potential's guess (PET-MAD or PET-OMat) where that lies near the starting structure, and from the starting structure too where the guess goes far. A few collinear magnetic orders are tried wherever a moment survives, and the relaxation keeps the starting symmetry unless such an order lowers it. All this is at 0 K, for perfectly ordered crystals, without zero-point energy, spin–orbit coupling, a Hubbard U or long-range dispersion forces.", "caveats": ["The ground state's runs didn't search the filling of the open d or f shell, so a state of lower energy, perhaps with a gap, may have been missed."]}, "notes": ["The V ions lie on a symmetry axis with their d level partly filled, and no run started from a Jahn–Teller distortion that alternates from ion to ion. So RPBE could have missed a gap that needs such a distortion, or an order of the orbitals or charges."], "structure": {"cell": {"a": 5.877, "c": 13.477}, "sites": [["Ba", "2c", "1/3", "2/3", 0.25], ["V", "2d", "1/3", "2/3", 0.75], ["V", "4e", 0, 0, 0.1463], ["V", "6g", 0.5, 0, 0], ["O", "4f", "1/3", "2/3", 0.5857], ["O", "6h", 0.8486, 0.6972, 0.25], ["O", "12k", 0.1698, 0.3396, 0.079]], "relaxed_in": "RPBE", "starting_structure": "a calculated one from the Materials Project", "before_relaxation": {"space_group": "P6_3/mmc", "cell": {"a": 5.818, "c": 13.258}, "sites": [["Ba", "2c", "1/3", "2/3", 0.25], ["V", "2d", "1/3", "2/3", 0.75], ["V", "4e", 0, 0, 0.1467], ["V", "6g", 0.5, 0, 0], ["O", "4f", "1/3", "2/3", 0.5859], ["O", "6h", 0.8505, 0.701, 0.25], ["O", "12k", 0.1703, 0.3406, 0.0788]]}}, "values": {"volume_Å3_per_atom": 11.2, "density_g_per_cm3": 5.1, "formation_energy_eV_per_atom": -2.259, "band_gap_eV": 0.0, "magnetic_order": "ferromagnetic", "net_spin_moment_μB_per_formula_unit": 10.0, "largest_atomic_spin_moment_μB": 1.35}, "notes_on_the_results": {"notes": ["Relaxed BaV₆O₁₁: space group P6_3/mmc, 36 atoms in the primitive cell, 11.20 Å³ per atom, 5.10 g/cm³", "Neighbours: Ba has 12 O (6 at 2.84 and 6 at 2.94 Å) [BaO₁₂ anticuboctahedron]. V1 has 5 O (3 at 1.85 and 2 at 2.21 Å) [VO₅ trigonal bipyramid]. V2 and V3 have 6 O at 1.95 to 2.08 Å [VO₆ octahedron, angles 80 to 100°]. O1 has 4 V (3 at 2.05 and 1 at 2.21 Å). O2 has 3 V (1 at 1.85 and 2 at 2.08 Å) and 2 Ba at 2.94 Å. O3 has 3 V (1 at 1.95 and 2 at 1.99 Å) and 1 Ba at 2.84 Å. The shortest V–V distance is 2.80 Å and Ba–V 3.39 Å.", "Formation energy: −2.259 eV per atom, from bcc Ba (space group Im-3m), bcc V (space group Im-3m) and O₂ molecules.", "Magnetism: ferromagnetic, with a net moment of 10.00 μB per formula unit (μ₀M = 0.578 T). The moments within atomic spheres, whose radii are about 0.4 of each atom's shortest bond and so grow with it, are V1 1.27, V2 1.35, V3 1.28, O2 −0.03, O3 −0.05 μB.", "This is the lowest state found from 13 collinear starts. On the structure relaxed from parallel spins, rougher runs with fewer k-points give the states these energies in meV per V, by the share of pairs that are opposed: parallel, 0; all of V2–V2 at 2.80 Å, none of V3–V3 at 2.94 Å, none of V2–V3 at 3.54 Å and half of V1–V2 at 3.67 Å, +27; none of V2–V2 at 2.80 Å, 2/3 of V3–V3 at 2.94 Å, 1/3 of V2–V3 at 3.54 Å and none of V1–V2 at 3.67 Å, +28. With each relaxed and with the full k-points, the best other state lies 7.5 meV per V higher. The list leaves out further states, from +43 up.", "Band gap (RPBE): none, so it is a metal. The density of states at the Fermi level, averaged over about 0.1 eV, is 0.64 per eV per atom. Its spin polarisation is 100%, in favour of the majority spin. It is a half-metal: the minority spin has a gap of 3.00 eV, with the Fermi level 2.61 eV above the gap's lower edge."]}, "run_times": {"this_calculation": ["The learned potential PET-OMat, first guess at the structure, which DFT may not use (36 atoms): 14 s on 4 vCPUs (Intel Xeon).", "RPBE single point, 6 runs (36 atoms): from 15 s (75 k-points, light settings) to 27 s (32 k-points, spin-polarised) on 4 vCPUs, summing to 2.1 min.", "RPBE single point, 13 runs (spin-polarised): from 13 s (36 atoms, 75 k-points, light settings) to 1.7 min (72 atoms, 50 k-points, light settings) on 16 vCPUs, summing to 9.1 min.", "RPBE relaxation, 3 runs (36 atoms, 147 k-points, spin-polarised): from 40 s (6 steps) to 2.1 min (9 steps) on 16 vCPUs, summing to 3.9 min.", "RPBE single point with band energies, 2 runs (36 atoms, 324 k-points, spin-polarised): 55 s (bands at 72 k-points) and 63 s (bands at 3 k-points) on 16 vCPUs (Intel Xeon).", "Together these used 4.1 vCPU-hours."]}}